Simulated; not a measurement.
{"formula": "Sc4IrPd2", "space_group": "R-3m", "property": "plasma frequency and Fermi velocity", "method": {"name": "r²SCAN", "program": "The DFT code and BoltzTraP2 26.3.1", "known_error": "In our tests on 28 metals, its plasma frequencies missed the measured ones by 13% in the median and were mostly too high, most of all in the magnets Fe and FeSn, at 1.7 and 2.6 times the measured."}, "notes": ["BoltzTraP2 interpolated the bands from 144 irreducible k-points. The sums over the Fermi surface are at 300 K, without spin–orbit coupling. The plasma frequency is Drude's, unscreened. All electrons are taken to have one mean free path λ, which isn't calculated. Correlations that make electrons heavier are left out."], "structure": {"cell": {"a": 4.572, "c": 22.549}, "sites": [["Sc", "6c", 0, 0, 0.1241], ["Sc", "6c", 0, 0, 0.3752], ["Ir", "3a", 0, 0, 0], ["Pd", "6c", 0, 0, 0.2512]], "relaxed_in": "r²SCAN", "starting_structure": "a calculated one from the Alexandria database"}, "values": {"plasma_frequency_eV": 3.45, "rms_fermi_velocity_1e5_m_per_s": 4.94, "resistivity_times_mean_free_path_1e-16_ohm_m2": 20.9, "lowest_plasma_frequency_eV": 3.24, "highest_plasma_frequency_eV": 3.56, "resistivity_times_mean_free_path_along_best_axis_1e-16_ohm_m2": 19.7, "resistivity_times_mean_free_path_along_worst_axis_1e-16_ohm_m2": 23.9}, "ground_state": {"method": "r²SCAN", "program": "dft", "energy_above_hull_meV_per_atom": 51, "magnetic_order": "none"}, "notes_on_the_results": {"notes": ["The plasma frequency is 3.56 eV in the ab plane and 3.24 along c, with a root mean square of 3.45. On their own k-mesh, these sums have 0.36 states per eV and atom at the Fermi level.", "The resistivity times λ is 19.7 × 10⁻¹⁶ Ω m² in the ab plane and 23.9 along c, with a harmonic mean of 20.9."]}, "run_times": {"this_property": ["r²SCAN single point with band energies, 2 runs (7 atoms, 392 k-points): 14 s (bands at 58 k-points) and 20 s (bands at 144 k-points) on 4 vCPUs (AMD EPYC).", "r²SCAN single point with band energies (7 atoms, 392 k-points, bands at 320 k-points): 14 s on 16 vCPUs (AMD EPYC).", "BoltzTraP2, band interpolation and Boltzmann transport, 2 runs (7 atoms): 4 s (4 bands, 58 irreducible k-points) and 4 s (5 bands, 144 irreducible k-points) on 4 vCPUs (AMD EPYC).", "Together these used 6.5 vCPU-minutes."]}}